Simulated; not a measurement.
{"formula": "Cu2C3N3H3I2", "space_group": "Cmc2_1", "property": "Seebeck coefficient against doping and temperature", "of": {"carriers": "electrons"}, "method": {"name": "Boltzmann equation at a constant relaxation time, on HSE06's bands with spin–orbit coupling, as our own script fitted them to its levels and r²SCAN's", "program": "The DFT code and BoltzTraP2 26.3.1", "known_error": "In our only tests with gaps over 1 eV in r²SCAN, on three oxides and TiCoSb, whose gaps reach 2.2 eV, it fell short of all 14 measured coefficients, typically by a third."}, "notes": ["BoltzTraP2 interpolated the bands from 72 k-points that symmetry leaves distinct, and misses further points near the edges by about 2 meV.", "Each mass is that of one parabolic band with as many electrons and the same conductivity or Seebeck coefficient.", "The values without an axis are for grains of all orientations side by side.", "While one sign of carrier conducts, the coefficient depends on how the relaxation time changes with energy, and not on its length. The second set of values has scattering in proportion to the density of states, which in doped crystals missed measurements by more, nearly always falling short, and sometimes had the wrong sign.", "The highest power factor is sought among the dopings of 10¹⁷ to 10²¹ per cm³ that give the coefficient the carriers' own sign, and leave the Fermi level within 0.5 eV of the gap.", "Doping only moves the Fermi level in the static crystal's bands, which is crude at 10²¹ per cm³. Phonon drag and polarons are left out, and whether the crystal can be so doped or so heated isn't calculated.", "The remaining notes are on the crystal's structure and ground state.", "r²SCAN binds monovalent Cu in halides too weakly against divalent Cu and the metal, by 0.3 to 0.5 eV for each Cu atom in our tests against measurement. So it makes the real CuCl, CuBr and CuI unstable, and halides with less Cu too stable.", "r²SCAN puts Cu's and Ag's filled d levels too high, so such a compound's gap is typically 0.6 to 1.1 eV too narrow, and can close."], "structure": {"cell": {"a": 15.532, "b": 7.729, "c": 6.934}, "sites": [["Cu", "8b", 0.1862, 0.1623, 0], ["C", "4a", 0, 0.2052, 0.0378], ["C", "8b", 0.0723, 0.3952, 0.2251], ["N", "4a", 0, 0.4644, 0.2909], ["N", "8b", 0.0759, 0.2645, 0.098], ["H", "4a", 0, 0.1014, 0.9327], ["H", "8b", 0.1331, 0.4472, 0.2755], ["I", "8b", 0.1823, 0.1604, 0.622]], "relaxed_in": "r²SCAN", "starting_structure": "a measured one from the Crystallography Open Database"}, "values": {"net_doping_per_cm3": [1e+18, 1e+19, 1e+20, 1e+21], "seebeck_coefficient_microvolt_per_K": {"300 K": [-646, -448, -256, -94], "600 K": [-726, -527, -330, -138], "900 K": [-760, -562, -363, -166]}, "seebeck_coefficient_with_scattering_by_density_of_states_microvolt_per_K": {"300 K": [-581, -383, -194, -72], "600 K": [-683, -485, -289, -112], "900 K": [-728, -530, -332, -138]}, "seebeck_coefficient_by_axis_microvolt_per_K": {"a": {"300 K": [-597, -399, -204, -50], "600 K": [-682, -484, -287, -108], "900 K": [-728, -530, -332, -140]}, "b": {"300 K": [-631, -433, -239, -68], "600 K": [-698, -499, -302, -105], "900 K": [-730, -531, -333, -132]}, "c": {"300 K": [-705, -507, -312, -133], "600 K": [-770, -571, -373, -171], "900 K": [-792, -594, -395, -194]}}, "conductivity_over_relaxation_time_1e18_per_ohm_m_s": {"300 K": [0.0085, 0.084, 0.81, 6.2], "600 K": [0.0061, 0.061, 0.6, 5.1], "900 K": [0.0046, 0.046, 0.45, 3.9]}, "conductivity_over_relaxation_time_by_axis_1e18_per_ohm_m_s": {"a": {"300 K": [0.003, 0.03, 0.27, 1.1], "600 K": [0.0015, 0.015, 0.14, 0.93], "900 K": [0.00092, 0.0092, 0.089, 0.69]}, "b": {"300 K": [0.016, 0.16, 1.5, 9.6], "600 K": [0.0094, 0.094, 0.91, 6.8], "900 K": [0.0062, 0.061, 0.6, 4.7]}, "c": {"300 K": [0.0067, 0.067, 0.69, 7.9], "600 K": [0.0074, 0.074, 0.74, 7.6], "900 K": [0.0066, 0.066, 0.66, 6.3]}}, "fermi_level_above_the_conduction_band_bottom_eV": {"300 K": [-0.13, -0.07, -0.01, 0.08], "600 K": [-0.33, -0.21, -0.09, 0.06], "900 K": [-0.54, -0.36, -0.18, 0.01]}, "conductivity_mass_in_electron_masses": {"300 K": [3.3, 3.3, 3.5, 4.5], "600 K": [4.6, 4.6, 4.7, 5.5], "900 K": [6.2, 6.2, 6.3, 7.2]}, "seebeck_mass_in_electron_masses": {"300 K": [3.3, 3.3, 3.3, 3.4], "600 K": [3.0, 3.0, 3.0, 2.7], "900 K": [2.6, 2.6, 2.6, 2.4]}, "highest_power_factor_over_relaxation_time_1e10_W_per_m_K2_s": {"300 K": 6.7, "600 K": 11, "900 K": 11}, "doping_at_that_power_factor_per_cm3": {"300 K": 4e+20, "600 K": 6e+20, "900 K": 7e+20}, "seebeck_coefficient_at_that_power_factor_microvolt_per_K": {"300 K": -156, "600 K": -182, "900 K": -192}, "gap_of_these_bands_eV": 2.0}, "ground_state": {"method": "r²SCAN", "program": "dft", "energy_above_hull_meV_per_atom": 179, "magnetic_order": "none"}, "notes_on_the_results": {"notes": ["The bands are r²SCAN's, corrected by a fit to HSE06's own levels at 50 k-points. Near the edges the fit misses a point that is left out of it by about 16 meV, on average.", "The bands have a gap of 2.00 eV, against a gap of 1.02 eV in r²SCAN with spin–orbit coupling.", "Within 0.3 eV of their bottom, the conduction bands have minima at the zone-boundary point k = (1, 0, 0) (one valley), at the zone-boundary point k = (1, 0, 0.5) (one valley, in one spin–orbit branch, 0.18 eV higher) and at the zone-boundary point k = (0.5, 0.5, 0) (one valley, 0.23 eV higher). Here k is in the reciprocal axes of the conventional cell. Near the valence band's top the fit misses one of HSE06's own levels by 29 meV. Valleys with a barrier of under 15 meV between them count as one. Where the coupling parts the spins, a valley that is named for a point may lie beside it."]}, "run_times": {"this_property": ["r²SCAN+SOC single point with band energies, 3 runs (26 atoms, 36 k-points): from 31 s (bands at 8 k-points) to 70 s (bands at 78 k-points) on 16 vCPUs, summing to 2.4 min.", "Gaussian-process model of a hybrid's correction to the bands, 4 runs: 2 to 4 s each on 4 vCPUs (Intel Xeon), summing to 10 s.", "HSE06+SOC single point with band energies, 7 runs (26 atoms, 3×3×3 k-mesh, bands at 6 k-points, light settings): 4.7 to 16 min each on 16 vCPUs (Intel Xeon), summing to 69 min.", "BoltzTraP2, band interpolation and Boltzmann transport (26 atoms, 28 bands, 72 irreducible k-points): 10 s on 4 vCPUs (Intel Xeon).", "BoltzTraP2, band interpolation and search for valleys (26 atoms, 28 bands, 72 irreducible k-points): 4 s on 4 vCPUs (Intel Xeon).", "Together these used 19 vCPU-hours."]}}